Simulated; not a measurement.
{"formula": "La2FePd3As4", "space_group": "P-4m2", "property": "electric field gradients and quadrupole couplings", "method": {"name": "r²SCAN", "program": "dft", "known_error": "In our tests on 74 crystals, none a known magnet or with a U, 83 quadrupole couplings lay typically 10% from the measured ones, but small ones can be far off, and in four salts with nearly degenerate d orbitals Fe's Mössbauer splittings were mostly 1.6 to 3 times too large."}, "notes": ["The gradients are for atoms at rest. Vzz is the tensor's principal value of largest size. A coupling is the size of eQVzz/h, for the isotope's tabulated quadrupole moment Q (Stone, IAEA, INDC(NDS)-0833, 2021). A site's number counts its element's sites in the structure's order.", "The gradients are those of the magnetic state, whose order, uneven filling of the orbitals or slight distortion can give a site a gradient or an asymmetry that the structure's symmetry forbids. Where it makes a site's atoms differ, the largest is given. An NQR line leaves out the hyperfine field of that order, which would split it.", "The remaining notes are on the crystal's structure and ground state.", "r²SCAN puts the magnetic metals Cr, Fe and Co too low in energy beside many of their compounds, so one that has been made can seem unstable, most of all where that element is among its competing phases.", "r²SCAN can give a metal moments that are too large, or that the real one lacks, and can choose the wrong order."], "caution": "Some of these results are doubtful; see the notes after them.", "structure": {"cell": {"a": 4.417, "c": 9.976}, "sites": [["La", "2g", 0, 0.5, 0.255], ["Fe", "1a", 0, 0, 0], ["Pd", "1b", 0.5, 0.5, 0], ["Pd", "2g", 0, 0.5, 0.621], ["As", "1c", 0.5, 0.5, 0.5], ["As", "1d", 0, 0, 0.5], ["As", "2g", 0, 0.5, 0.8731]], "relaxed_in": "r²SCAN", "starting_structure": "a calculated one from the Alexandria database"}, "values": {"sites": {"La": {"Vzz_1e21_V_per_m2": -0.32, "asymmetry": 0.45, "isotope": "139La", "quadrupole_coupling_size_MHz": 1.58, "highest_NQR_line_MHz": 0.332}, "Fe": {"Vzz_1e21_V_per_m2": 0.96, "asymmetry": 0.0}, "Pd1": {"Vzz_1e21_V_per_m2": null}, "Pd2": {"Vzz_1e21_V_per_m2": null}, "As1": {"Vzz_1e21_V_per_m2": -11.2, "asymmetry": 0.0, "Vzz_axis": "along c", "isotope": "75As", "quadrupole_coupling_size_MHz": 83.9, "highest_NQR_line_MHz": 42.0}, "As2": {"Vzz_1e21_V_per_m2": -12.1, "asymmetry": 0.0, "Vzz_axis": "along c", "isotope": "75As", "quadrupole_coupling_size_MHz": 91.3, "highest_NQR_line_MHz": 45.7}, "As3": {"Vzz_1e21_V_per_m2": -1.64, "asymmetry": 0.9, "Vzz_axis": "at right angles to c", "isotope": "75As", "quadrupole_coupling_size_MHz": 12.4, "highest_NQR_line_MHz": 6.96}}}, "ground_state": {"method": "r²SCAN", "program": "dft", "energy_above_hull_meV_per_atom": 47, "magnetic_order": "antiferromagnetic"}, "notes_on_the_results": {"notes": ["In 10²¹ V/m², Vzz comes out as +0.49 (asymmetry 0.00) at Pd1 and −1.19 (asymmetry 0.64) at Pd2. That isn't given as a value, since it's what is left of large parts that cancel, on which our codes have disagreed.", "By Löwdin's projections, As1's p orbital along the axis of Vzz holds 1.31 electrons, and the two across it 1.13 each on average; As2's p orbital along the axis of Vzz holds 1.31 electrons, and the two across it 1.12 each on average; As3's p orbital along the axis of Vzz holds 1.32 electrons, and the two across it 1.29 each on average. These counts move charge from anions to cations, so they compare only between sites with like neighbours, and to about 0.03 electron. In our tests an imbalance of under 0.2 electron followed the gradient poorly.", "At La and Fe, a coarser mesh of k-points may change the gradient by up to a quarter, or by 0.04 × 10²¹ V/m² where it is small.", "Where the asymmetry is near 1, Vzz's sign and axis say little."]}, "run_times": {"this_property": ["r²SCAN single point with electric field gradients, 2 runs (20 atoms, spin-polarised): 53 s (243 k-points) and 95 s (512 k-points) on 16 vCPUs (AMD EPYC).", "r²SCAN single point (20 atoms, 243 k-points, spin-polarised): 67 s on 16 vCPUs (AMD EPYC).", "Together these used 57 vCPU-minutes."]}}